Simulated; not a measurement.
{"formula": "Rb2AuBr", "space_group": "Cmcm", "property": "band gap", "method": {"name": "HSE06, without phonons or spin–orbit coupling, but for the values that name the coupling", "program": "dft", "known_error": "In our tests on 27 semiconductors to which it gave under 1 eV, HSE06 missed the measured gap by 0.2 eV on average."}, "notes": ["The change that spin–orbit coupling makes to the gap is from HSE06 made self-consistent with it.", "Coordinates of k are in the reciprocal axes of the conventional cell."], "structure": {"cell": {"a": 4.798, "b": 26.114, "c": 4.812}, "sites": [["Rb", "4c", 0, 0.0625, 0.25], ["Rb", "4c", 0, 0.3204, 0.25], ["Au", "4c", 0, 0.4671, 0.25], ["Br", "4c", 0, 0.1896, 0.25]], "relaxed_in": "r²SCAN+rVV10", "starting_structure": "a calculated one from the Alexandria database"}, "values": {"band_gap_eV": 0.71, "gap_type": "direct", "valence_top_at": "zone-boundary point k = (0.5, 0.5, 0)", "conduction_bottom_at": "zone-boundary point k = (0.5, 0.5, 0)", "least_direct_gap_eV": 0.71, "band_gap_with_spin_orbit_eV": 0.74, "least_direct_gap_with_spin_orbit_eV": 0.74}, "ground_state": {"method": "r²SCAN+rVV10", "program": "dft", "energy_above_hull_meV_per_atom": 18, "band_gap_eV": 0.67, "band_gap_with_spin_orbit_eV": 0.69, "magnetic_order": "none"}, "run_times": {"this_property": ["HSE06 single point with band energies, 2 runs (8 atoms, bands at 2 k-points): 7 s (20 k-points) and 16 s (72 k-points) on 16 vCPUs (AMD EPYC).", "HSE06+SOC single point with band energies (8 atoms, 20 k-points, bands at 2 k-points): 37 s on 16 vCPUs (AMD EPYC).", "Together these used 16 vCPU-minutes."]}}